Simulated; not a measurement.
{"formula": "La3Pd4Cu4", "space_group": "Immm", "property": "plasma frequency and Fermi velocity", "method": {"name": "r²SCAN", "program": "The DFT code and BoltzTraP2 26.3.1", "known_error": "In our tests on 28 metals, its plasma frequencies missed the measured ones by 13% in the median and were mostly too high, most of all in the magnets Fe and FeSn, at 1.7 and 2.6 times the measured."}, "notes": ["BoltzTraP2 interpolated the bands from 454 irreducible k-points. The sums over the Fermi surface are at 300 K, without spin–orbit coupling. The plasma frequency is Drude's, unscreened. All electrons are taken to have one mean free path λ, which isn't calculated. Correlations that make electrons heavier are left out."], "values": {"plasma_frequency_eV": 3.22, "rms_fermi_velocity_1e5_m_per_s": 4.32, "resistivity_times_mean_free_path_1e-16_ohm_m2": 22.6, "lowest_plasma_frequency_eV": 2.56, "highest_plasma_frequency_eV": 3.66, "resistivity_times_mean_free_path_along_best_axis_1e-16_ohm_m2": 17.8, "resistivity_times_mean_free_path_along_worst_axis_1e-16_ohm_m2": 32.8}, "structure": {"cell": {"a": 4.22, "b": 7.03, "c": 14.53}, "sites": [["La", "2a", 0, 0, 0], ["La", "4j", 0.5, 0, 0.357], ["Pd", "8l", 0, 0.3027, 0.3354], ["Cu", "4h", 0, 0.1723, 0.5], ["Cu", "4i", 0, 0, 0.2105]], "relaxed_in": "r²SCAN", "starting_structure": "a calculated one from the Alexandria database"}, "ground_state": {"method": "r²SCAN", "program": "dft", "energy_above_hull_meV_per_atom": 93, "magnetic_order": "none"}, "notes_on_the_results": {"notes": ["The plasma frequency is 3.66 eV along a, 3.35 along b and 2.56 along c, with a root mean square of 3.22. On their own k-mesh, these sums have 0.42 states per eV and atom at the Fermi level.", "The resistivity times λ is 17.8 × 10⁻¹⁶ Ω m² along a, 21.7 along b and 32.8 along c, with a harmonic mean of 22.6."]}, "run_times": {"this_property": ["r²SCAN single point with band energies, 5 runs (11 atoms, 240 k-points): from 19 s (bands at 77 k-points) to 74 s (bands at 320 k-points) on 16 vCPUs, summing to 2.8 min.", "BoltzTraP2, band interpolation and Boltzmann transport, 3 runs (11 atoms, 6 bands): from 3 s (77 irreducible k-points) to 4 s (454 irreducible k-points) on 4 vCPUs (AMD EPYC), summing to 10 s.", "Together these used 46 vCPU-minutes."]}}